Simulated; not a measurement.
{"formula": "CsMo6Se7", "space_group": "R-3", "property": "plasma frequency and Fermi velocity", "method": {"name": "r²SCAN", "program": "The DFT code and BoltzTraP2 26.3.1", "known_error": "In our tests on 28 metals, its plasma frequencies missed the measured ones by 13% in the median and were mostly too high, most of all in the magnets Fe and FeSn, at 1.7 and 2.6 times the measured."}, "notes": ["BoltzTraP2 interpolated the bands from 172 irreducible k-points. The sums over the Fermi surface are at 300 K, without spin–orbit coupling. The plasma frequency is Drude's, unscreened. All electrons are taken to have one mean free path λ, which isn't calculated. Correlations that make electrons heavier are left out."], "values": {"plasma_frequency_eV": 0.88, "rms_fermi_velocity_1e5_m_per_s": 1.28, "resistivity_times_mean_free_path_1e-16_ohm_m2": 96.8, "lowest_plasma_frequency_eV": 0.38, "highest_plasma_frequency_eV": 1.05, "resistivity_times_mean_free_path_along_best_axis_1e-16_ohm_m2": 71.4, "resistivity_times_mean_free_path_along_worst_axis_1e-16_ohm_m2": 335}, "structure": {"cell": {"a": 9.833, "c": 24.632}, "sites": [["Cs", "6c", 0, 0, 0.1256], ["Mo", "18f", 0.0139, 0.1626, 0.5446], ["Mo", "18f", 0.0184, 0.1619, 0.3618], ["Se", "6c", 0, 0, 0.2795], ["Se", "18f", 0.0102, 0.3772, 0.2973], ["Se", "18f", 0.0145, 0.3771, 0.1192]], "relaxed_in": "r²SCAN", "starting_structure": "a calculated one from the Materials Project"}, "ground_state": {"method": "r²SCAN", "program": "dft", "energy_above_hull_meV_per_atom": 8, "magnetic_order": "none"}, "notes_on_the_results": {"notes": ["The plasma frequency is 1.05 eV in the ab plane and 0.38 along c, with a root mean square of 0.88. On their own k-mesh, these sums have 0.45 states per eV and atom at the Fermi level.", "The resistivity times λ is 71.4 × 10⁻¹⁶ Ω m² in the ab plane and 335 along c, with a harmonic mean of 96.8.", "The remaining notes are on the crystal's structure and ground state.", "The ground state's Fermi level lies about 0.4 eV below a gap of about 1.0 eV, with 4 holes between them for every 28 atoms."]}, "run_times": {"this_property": ["r²SCAN single point with band energies, 4 runs (28 atoms, 4×4×4 k-mesh): from 26 s (bands at 23 k-points) to 2.0 min (bands at 320 k-points) on 16 vCPUs (AMD EPYC), summing to 4.4 min.", "r²SCAN single point with band energies (28 atoms, 4×4×4 k-mesh, bands at 320 k-points): 6 s on one H100 GPU.", "BoltzTraP2, band interpolation and Boltzmann transport, 3 runs (28 atoms, 6 bands): from 4 s (23 irreducible k-points) to 4 s (172 irreducible k-points) on 4 vCPUs (AMD EPYC), summing to 12 s.", "Together these used 71 vCPU-minutes and 6 s of an H100."]}}